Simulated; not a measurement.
{"formula": "CaAl12O19", "space_group": "P6_3/mmc", "property": "thermal expansion", "method": {"name": "harmonic phonons by finite displacements in r²SCAN", "program": "Our DFT code for the forces and phonopy 4.13 for the interpolation, with our own scripts for the force constants and sums", "known_error": "In our tests of r²SCAN, 11 of 136 crystals with a measured structure had an imaginary mode, and in 7 crystals whose lowest mode was at 20i to 73i cm⁻¹, VASP's lay within 9 cm⁻¹ of it."}, "notes": ["The remaining notes are on the crystal's structure and ground state.", "The gap in r²SCAN is typically 20 to 30% too narrow, by our tests."], "caution": "Some of these results are doubtful; see the notes after them.", "structure": {"cell": {"a": 5.562, "c": 21.819}, "sites": [["Ca", "2c", "1/3", "2/3", 0.25], ["Al", "2a", 0, 0, 0], ["Al", "2b", 0, 0, 0.25], ["Al", "4f", "1/3", "2/3", 0.5283], ["Al", "4f", "1/3", "2/3", 0.6912], ["Al", "12k", 0.1683, 0.3366, 0.1095], ["O", "4e", 0, 0, 0.1501], ["O", "4f", "1/3", "2/3", 0.0546], ["O", "6h", 0.8184, 0.6368, 0.25], ["O", "12k", 0.155, 0.31, 0.5523], ["O", "12k", 0.4966, 0.9932, 0.1494]], "relaxed_in": "r²SCAN", "starting_structure": "a calculated one from the Materials Project"}, "values": {"mean_linear_expansion_at_300_K_1e-6_per_K": null}, "ground_state": {"method": "r²SCAN", "program": "our DFT code", "energy_above_hull_meV_per_atom": 3, "magnetic_order": "none"}, "notes_on_the_results": {"notes": ["No expansion was calculated, since the quasi-harmonic approximation needs every phonon to be real.", "There are imaginary modes at 4 of the 4 wavevectors that were calculated. The lowest calculated mode is 98i cm⁻¹ at M. It has 93% of its kinetic energy on Al, and moves the atoms mostly along c. Al moves furthest. So the crystal would distort at 0 K, unless zero-point motion prevents it. Heat can make such a structure stable, which harmonic phonons can't show."]}, "run_times": {"this_property": ["Our DFT code, r²SCAN single point (64 atoms, 32 k-points): 38 s on 4 vCPUs (AMD EPYC).", "Our DFT code, r²SCAN single point, 100 runs: from 22 s (64 atoms, 32 k-points) to 76 s (128 atoms, 16 k-points) on 16 vCPUs (AMD EPYC), summing to 89 min.", "Our DFT code, r²SCAN DFPT permittivity and Born charges with their ground state (64 atoms, 32 k-points, further k-points of its own for the field's response): 46 s on 16 vCPUs (AMD EPYC).", "phonopy, phonon spectrum and thermal properties from given force constants (64 atoms): 41 s on 4 vCPUs (Intel Xeon).", "phonopy, phonon density of states from given force constants (64 atoms): 8 s on 4 vCPUs (AMD EPYC).", "Together these used 24 vCPU-hours."]}}